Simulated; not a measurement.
{"formula": "Ba2YNbO6", "space_group": "I4/m", "property": "elastic stiffness", "method": {"name": "r²SCAN, from the stresses under small strains with the atoms relaxed, at 0 K", "program": "dft", "known_error": "In our tests of r²SCAN on semiconductors and insulators without moments, the bulk modulus was typically 6% from the measured one (167 crystals), and the shear modulus 4%, mostly too high (57)."}, "notes": ["The remaining notes are on the crystal's structure and ground state.", "In a wide-gap oxide of Ti, V, Nb, Ta, Mo or W, the gap in r²SCAN is typically 0 to 15% below the measured edge of absorption, by our tests."], "caution": "Some of these results are doubtful; see the notes after them.", "structure": {"cell": {"a": 5.964, "c": 8.486}, "sites": [["Ba", "4d", 0, 0.5, 0.25], ["Y", "2a", 0, 0, 0], ["Nb", "2b", 0, 0, 0.5], ["O", "4e", 0, 0, 0.2643], ["O", "8h", 0.2375, 0.2917, 0]], "relaxed_in": "r²SCAN", "starting_structure": "a guess, made by putting other elements into another crystal's structure, and relaxing or resizing it with learned potentials"}, "values": {"bulk_modulus_GPa": null, "shear_modulus_GPa": null, "young_modulus_GPa": null, "poisson_ratio": null, "elastically_stable": null, "elastic_constants_GPa": null, "density_g_per_cm3": 6.08}, "measured": ["The measured isotropic Young's modulus is 217 ± 15 GPa, by nanoindentation, on a polycrystal, for the crystal whose published structure has space group Fm-3m (Solodovnikov et al., Ceramics International, 2026).", "Crystals usually soften as they warm, so a modulus that is measured at room temperature tends to lie below the true one at 0 K.", "Measured on YBa2NbO6 (Fm-3m): density 6.11 g/cm³."], "ground_state": {"method": "r²SCAN", "program": "dft", "energy_above_hull_meV_per_atom": 0, "magnetic_order": "none"}, "notes_on_the_results": {"notes": ["A strain of about 1% moves atoms by up to 0.32 Å, too far for the stresses to be taken as linear in it, so there are no reliable elastic constants. The crystal is very soft along that motion, or unstable. Atoms of the site O2, counting that element's sites in the structure's order, move furthest, one of them roughly along [1−1−1], under the strain ε₃ = −1%, ε₄ = −1.5%, ε₆ = −1.5% (x along a and y in the plane of a and b).", "A linear fit to the stresses all the same gives, in GPa, C₁₁ = 238, C₁₂ = 91.6, C₁₃ = 99.6, C₃₃ = 220, C₄₄ = 66.8, C₆₆ = 74.1, C₁₆ = −2.3 (atoms relaxed under strains of about 1%, x along a and y in the plane of a and b). Hill's mean of those gives a bulk modulus of 142 GPa and a shear modulus of 68.5 GPa. These numbers may be far off, and don't count as results."]}, "run_times": {"this_property": ["r²SCAN relaxation in a fixed cell for the elastic constants, 4 runs (10 atoms, 5×5×5 k-mesh): from 9 s (4 steps) to 18 s (7 steps) on 16 vCPUs, summing to 48 s."]}}